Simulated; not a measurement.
{"material": "amorphous Si₅₄B₂₃Ca₁₈Al₅ oxide", "family": "silicate glasses and oxynitrides", "design": {"base": "Si", "second": "B", "second_percent": 23, "third": "Ca", "third_percent": 18, "fourth": "Al", "fourth_percent": 5, "nitrogen": 0}, "nominal_atomic_percent": {"Al": 1.87, "B": 8.58, "Ca": 6.72, "O": 62.69, "Si": 20.15}, "method": "One cell of this glass, which learned potentials quenched from the melt and DFT then relaxed. One cell's values scatter about the glass's. Springs kept the hot anions from pairing. So fast a quench leaves more disorder than a real glass has, and the composition may really crystallise or unmix. VASP then calculated the cells in r²SCAN+rVV10 at one k-point, without spin. A cell counts as relaxed if no force is over 0.15 eV/Å. A learned potential proposes how the ions follow a strain or a field, and directions in which it slides are pinned. That can leave one cell's modulus a fifth too high. The moduli are Voigt's averages, an upper bound. Neighbours are counted within 1.32 times the cation's usual distance to its three nearest anions, and their means are over the cations. The mean bond length averages each kind of bond's median. The formation energy is from the elements' crystals and molecules, whose runs had their own cutoff and k-meshes, with no correction. The electrons' responses are plain r²SCAN's. The spectrum is of independent electrons on a finer mesh, with the empty bands raised by HSE06's shift. Tauc's line is fitted where α is 30,000 to 200,000 per cm, and no gap is given where it ends well below the cells' lowest transitions. The index is at 633 nm, from ε∞ in a finite field, with that spectrum's dispersion.", "check_against_measurements": {"summary": "Against measurements on dense films and bulk glasses of oxides and oxynitrides, this method's mean error, and its root-mean-square error in a change, were: density 1% low and 5% (45 cases); Young's modulus 18% low and 21% (29 cases); index 1% high and 3% (34 cases); dielectric constant κ 3% low and 37% (76 cases); Tauc gap 13% low and 23% (31 cases, and 1 with no value). Over amorphous materials of all sorts, they were 1% high and 2% for 50 bond lengths, and 1% high and 13% for 53 coordination numbers. No formation energy or thermal conductivity was compared.", "properties": {"density": {"bar": "met", "least_change_taken_as_resolved": "12%"}, "Young's modulus": {"bar": "missed, with an error in a change of 21% (23% among films), against a bar of 11% and 64% for predicting no change", "least_change_taken_as_resolved": "26%"}, "refractive index": {"bar": "missed, with an error in a change of 4.1% among films, against a bar of 3.5% and 19% for predicting no change", "least_change_taken_as_resolved": "7%"}, "dielectric constant κ": {"bar": "missed, with an error in a change of 37% (45% among films), against a bar of 15% and 90% for predicting no change", "least_change_taken_as_resolved": "57%"}, "Tauc gap": {"bar": "missed, with an error in a change of 23%, against a bar of 9% and 39% for predicting no change", "least_change_taken_as_resolved": "26%"}, "mean bond length": {"bar": "missed, with an error in a change of 2.7% among films, against a bar of 2% and 22% for predicting no change", "least_change_taken_as_resolved": "4%"}, "mean coordination number": {"bar": "missed, with an error in a change of 13% (15% among films), against a bar of 10% and 69% for predicting no change", "least_change_taken_as_resolved": "17%"}}}, "atoms_in_the_cell": {"Al": 2, "B": 8, "Ca": 6, "O": 61, "Si": 20}, "density_g_per_cm3": 2.266, "youngs_modulus_gpa": 51.764, "mean_coordination": 4.139, "mean_bond_length_angstrom": 1.779, "formation_energy_ev_per_atom": -2.984, "static_dielectric_constant": 5.199, "refractive_index": 1.502, "tauc_gap_ev": 7.23, "bulk_modulus_gpa": 41.008, "shear_modulus_gpa": 20.07, "electronic_dielectric_constant": 2.229, "hse06_gap_between_levels_at_gamma_ev": 5.654, "failures": [], "structure_from_the_learned_potential": {"cubic_cell_side_angstrom": 11.195, "positions_angstrom": {"Al": [[8.89, 4.653, 9.623], [6.718, 4.494, 2.81]], "B": [[0.152, 9.841, 4.444], [7.501, 6.219, 0.43], [2.729, 4.891, 2.692], [8.079, 7.698, 4.615], [6.315, 1.041, 10.078], [5.779, 6.77, 4.411], [10.072, 3.049, 0.353], [8.62, 5.427, 5.602]], "Ca": [[6.295, 3.62, 11.025], [9.74, 2.968, 6.943], [0.692, 10.674, 7.628], [10.546, 7.271, 5.962], [9.089, 10.604, 5.921], [4.063, 1.942, 7.923]], "O": [[3.274, 3.933, 8.028], [8.703, 6.429, 4.645], [1.145, 7.695, 1.306], [2.93, 8.271, 3.376], [2.54, 3.08, 11.168], [10.274, 2.392, 4.124], [6.005, 2.956, 6.82], [3.372, 9.768, 10.212], [7.87, 5.831, 10.369], [0.504, 9.07, 3.371], [8.974, 3.401, 10.854], [4.192, 4.977, 10.298], [9.825, 10.235, 8.108], [10.8, 11.087, 4.12], [2.883, 0.071, 8.064], [8.873, 8.74, 4.793], [0.246, 9.476, 5.724], [8.345, 8.897, 9.919], [2.626, 3.592, 3.022], [4.582, 7.102, 5.038], [1.631, 5.361, 10.223], [0.803, 9.422, 10.565], [4.919, 9.485, 8.095], [7.072, 1.3, 0.044], [9.327, 7.625, 7.732], [1.653, 1.584, 4.423], [5.71, 3.096, 2.26], [2.91, 5.294, 1.391], [10.924, 7.028, 10.297], [5.844, 0.404, 6.869], [3.818, 1.307, 2.95], [1.812, 0.605, 10.722], [2.6, 5.761, 3.718], [6.719, 7.757, 4.482], [10.5, 4.802, 8.99], [8.135, 1.5, 6.054], [7.482, 9.547, 7.481], [6.557, 11.078, 9.4], [1.384, 1.625, 1.851], [2.157, 7.211, 5.82], [2.349, 8.8, 7.934], [8.007, 3.825, 8.336], [3.615, 6.569, 8.125], [5.829, 1.719, 4.582], [6.981, 5.258, 1.255], [2.295, 9.995, 1.489], [5.852, 5.59, 3.785], [5.457, 1.989, 9.69], [8.133, 3.67, 3.396], [7.562, 7.524, 0.852], [11.157, 2.461, 10.908], [9.772, 4.934, 6.045], [10.186, 3.289, 1.697], [11.106, 1.257, 6.363], [9.924, 8.667, 0.841], [7.847, 10.157, 1.028], [8.633, 1.287, 2.213], [0.955, 6.567, 7.946], [5.73, 5.089, 8.272], [7.358, 5.108, 6.112], [6.152, 0.452, 2.322]], "Si": [[8.84, 8.984, 8.367], [2.342, 7.254, 7.442], [2.386, 2.018, 3.056], [3.434, 9.865, 8.576], [0.393, 5.912, 9.335], [6.564, 1.634, 6.015], [7.481, 0.468, 1.405], [2.104, 10.253, 11.094], [1.742, 8.753, 2.402], [3.097, 7.088, 4.477], [2.789, 4.679, 11.091], [0.092, 1.306, 4.773], [6.228, 10.416, 7.956], [0.086, 8.176, 0.157], [5.39, 1.692, 3.023], [9.254, 2.668, 2.879], [8.391, 8.813, 0.319], [4.138, 5.104, 8.606], [6.79, 4.29, 7.371], [1.396, 1.97, 0.277]]}}, "structure_relaxed_by_dft": {"cubic_cell_side_angstrom": 11.203, "positions_angstrom": {"Al": [[8.886, 4.663, 9.625], [6.717, 4.498, 2.806]], "B": [[0.137, 9.848, 4.45], [7.492, 6.232, 0.428], [2.718, 4.892, 2.696], [8.089, 7.724, 4.618], [6.319, 1.056, 10.071], [5.79, 6.776, 4.417], [10.08, 3.056, 0.35], [8.628, 5.426, 5.603]], "Ca": [[6.3, 3.632, 11.029], [9.769, 2.974, 6.981], [0.704, 10.669, 7.622], [10.553, 7.264, 5.973], [9.103, 10.615, 5.94], [4.065, 1.946, 7.908]], "O": [[3.269, 3.933, 8.008], [8.72, 6.454, 4.673], [1.141, 7.692, 1.327], [2.933, 8.274, 3.392], [2.531, 3.074, 11.182], [10.278, 2.397, 4.122], [6.015, 2.955, 6.819], [3.384, 9.768, 10.215], [7.857, 5.827, 10.374], [0.517, 9.094, 3.376], [8.981, 3.414, 10.857], [4.187, 4.96, 10.296], [9.851, 10.222, 8.119], [10.781, 11.095, 4.131], [2.894, 0.075, 8.07], [8.891, 8.767, 4.782], [0.23, 9.478, 5.734], [8.356, 8.909, 9.929], [2.591, 3.594, 3.027], [4.591, 7.099, 5.051], [1.624, 5.35, 10.227], [0.817, 9.406, 10.575], [4.927, 9.488, 8.088], [7.065, 1.312, 0.038], [9.321, 7.613, 7.74], [1.642, 1.57, 4.43], [5.714, 3.101, 2.257], [2.912, 5.292, 1.392], [10.927, 7.022, 10.322], [5.864, 0.403, 6.864], [3.82, 1.323, 2.967], [1.817, 0.593, 10.733], [2.609, 5.765, 3.726], [6.728, 7.771, 4.481], [10.498, 4.806, 8.99], [8.158, 1.512, 6.064], [7.501, 9.558, 7.491], [6.554, 11.095, 9.396], [1.381, 1.608, 1.857], [2.165, 7.205, 5.834], [2.355, 8.808, 7.938], [8.006, 3.832, 8.341], [3.607, 6.569, 8.15], [5.857, 1.727, 4.577], [6.97, 5.272, 1.257], [2.312, 9.989, 1.487], [5.87, 5.595, 3.793], [5.469, 2.014, 9.674], [8.14, 3.694, 3.393], [7.573, 7.538, 0.851], [11.157, 2.442, 10.923], [9.782, 4.921, 6.037], [10.199, 3.313, 1.695], [11.103, 1.248, 6.372], [9.937, 8.678, 0.847], [7.868, 10.183, 1.023], [8.639, 1.316, 2.196], [0.948, 6.588, 7.967], [5.724, 5.089, 8.266], [7.364, 5.113, 6.116], [6.161, 0.458, 2.318]], "Si": [[8.851, 8.981, 8.378], [2.342, 7.257, 7.455], [2.377, 2.018, 3.063], [3.444, 9.871, 8.58], [0.386, 5.914, 9.349], [6.582, 1.636, 6.012], [7.488, 0.484, 1.397], [2.115, 10.249, 11.1], [1.751, 8.758, 2.41], [3.105, 7.087, 4.488], [2.785, 4.674, 11.101], [0.077, 1.305, 4.776], [6.237, 10.423, 7.955], [0.09, 8.173, 0.17], [5.395, 1.696, 3.024], [9.264, 2.69, 2.876], [8.405, 8.83, 0.323], [4.134, 5.096, 8.609], [6.79, 4.292, 7.371], [1.394, 1.956, 0.281]]}}, "run_times": ["melt and quench on the learned potential PET-MAD-S 1.6 (with VASP's single points, to correct its pressure), 6 runs (97 to 102 atoms): 6,339 to 12,872 s each on 4 vCPUs (AMD EPYC).", "r²SCAN+rVV10 relaxation in VASP, 6 runs (97 to 102 atoms): 319 to 1,397 s each on 16 vCPUs (AMD EPYC, Intel Xeon).", "r²SCAN response to a field in VASP, 4 runs (97 to 99 atoms): 1,101 to 1,791 s each on 16 vCPUs (AMD EPYC).", "r²SCAN+rVV10 force constants in VASP, 4 runs (97 to 99 atoms): 455 to 1,275 s each on 16 vCPUs (AMD EPYC, Intel Xeon).", "r²SCAN+rVV10 elastic constants in VASP, 5 runs (97 to 99 atoms): 723 to 1,128 s each on 16 vCPUs (AMD EPYC, Intel Xeon).", "HSE06 levels in VASP, 4 runs (97 to 99 atoms): 110 to 160 s each on 16 vCPUs (AMD EPYC, Intel Xeon).", "r²SCAN optical spectrum in VASP, 4 runs (97 to 99 atoms): 614 to 659 s each on 16 vCPUs (AMD EPYC).", "r²SCAN+rVV10 elastic constants in VASP, with no result: 894 s on 16 vCPUs (AMD EPYC)."]}